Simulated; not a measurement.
{"formula": "Al4SiO8", "space_group": "C2/m", "property": "Seebeck coefficient against doping and temperature", "of": {"carriers": "holes"}, "method": {"name": "Boltzmann equation at a constant relaxation time, on r²SCAN's bands with spin–orbit coupling", "program": "The DFT code and BoltzTraP2 26.3.1", "known_error": "In our only tests with gaps over 1 eV in r²SCAN, on three oxides and TiCoSb, whose gaps reach 2.2 eV, it fell short of all 14 measured coefficients, typically by a third."}, "notes": ["BoltzTraP2 interpolated the bands from 172 k-points that symmetry leaves distinct, and misses further points near the edges by about 1 meV.", "Each mass is that of one parabolic band with as many holes and the same conductivity or Seebeck coefficient.", "The values without an axis are for grains of all orientations side by side. In so low a symmetry the axes are the conductivity's principal ones, which are found anew at each doping and temperature.", "While one sign of carrier conducts, the coefficient depends on how the relaxation time changes with energy, and not on its length. The second set of values has scattering in proportion to the density of states, which in doped crystals missed measurements by more, nearly always falling short, and sometimes had the wrong sign.", "Doping only moves the Fermi level in the static crystal's bands, which is crude at 10²¹ per cm³. Phonon drag and polarons are left out, and whether the crystal can be so doped or so heated isn't calculated.", "The remaining notes are on the crystal's structure and ground state.", "The gap in r²SCAN is typically 20 to 30% too narrow, by our tests."], "caution": "Some of these results are doubtful; see the notes after them.", "values": {"net_doping_per_cm3": [1e+18, 1e+19, 1e+20, 1e+21], "seebeck_coefficient_microvolt_per_K": {"300 K": [711, 512, 315, 124], "600 K": [773, 574, 376, 180], "900 K": [806, 607, 409, 211]}, "seebeck_coefficient_with_scattering_by_density_of_states_microvolt_per_K": {"300 K": [678, 480, 284, 108], "600 K": [780, 582, 385, 203], "900 K": [832, 633, 436, 243]}, "seebeck_coefficient_by_axis_microvolt_per_K": {"best conducting": {"300 K": [734, 536, 339, 153], "600 K": [804, 605, 407, 209], "900 K": [831, 633, 434, 234]}, "second": {"300 K": [689, 490, 292, 89], "600 K": [721, 522, 323, 114], "900 K": [740, 542, 343, 137]}, "third": {"300 K": [684, 486, 287, 84], "600 K": [722, 524, 324, 119], "900 K": [745, 547, 348, 144]}}, "conductivity_over_relaxation_time_1e18_per_ohm_m_s": {"300 K": [0.005, 0.05, 0.5, 4.5], "600 K": [0.0042, 0.042, 0.42, 3.9], "900 K": [0.0038, 0.038, 0.38, 3.6]}, "conductivity_over_relaxation_time_by_axis_1e18_per_ohm_m_s": {"best conducting": {"300 K": [0.0074, 0.074, 0.75, 7.7], "600 K": [0.0079, 0.079, 0.79, 8.0], "900 K": [0.0082, 0.082, 0.82, 8.3]}, "second": {"300 K": [0.0057, 0.057, 0.56, 4.5], "600 K": [0.0036, 0.036, 0.35, 2.8], "900 K": [0.0024, 0.024, 0.24, 2.0]}, "third": {"300 K": [0.0019, 0.019, 0.18, 1.4], "600 K": [0.0011, 0.011, 0.11, 0.89], "900 K": [0.0008, 0.008, 0.078, 0.65]}}, "fermi_level_below_the_valence_band_top_eV": {"300 K": [-0.16, -0.1, -0.04, 0.04], "600 K": [-0.36, -0.24, -0.12, 0.01], "900 K": [-0.58, -0.4, -0.22, -0.02]}, "conductivity_mass_in_electron_masses": {"300 K": [5.6, 5.6, 5.7, 6.2], "600 K": [6.7, 6.7, 6.8, 7.2], "900 K": [7.4, 7.4, 7.4, 7.8]}, "seebeck_mass_in_electron_masses": {"300 K": [5.4, 5.4, 5.3, 4.7], "600 K": [4.3, 4.3, 4.3, 4.0], "900 K": [3.7, 3.7, 3.7, 3.5]}, "highest_power_factor_over_relaxation_time_1e10_W_per_m_K2_s": {"300 K": 7.7, "600 K": 13, "900 K": 16}, "doping_at_that_power_factor_per_cm3": {"300 K": 5e+20, "600 K": 1e+21, "900 K": 1e+21}, "seebeck_coefficient_at_that_power_factor_microvolt_per_K": {"300 K": 173, "600 K": 180, "900 K": 211}, "gap_of_these_bands_eV": 5.53}, "structure": {"cell": {"a": 11.779, "b": 2.854, "c": 9.036, "beta": 125.56}, "sites": [["Al", "4i", 0.2415, 0, 0.6399], ["Al", "4i", 0.4611, 0, 0.2804], ["Si", "2a", 0, 0, 0], ["O", "4i", 0.1116, 0, 0.6974], ["O", "4i", 0.1577, 0, 0.2116], ["O", "4i", 0.3558, 0, 0.5391], ["O", "4i", 0.4427, 0, 0.0728]], "relaxed_in": "r²SCAN", "starting_structure": "a calculated one from the Open Quantum Materials Database"}, "ground_state": {"method": "r²SCAN", "program": "dft", "energy_above_hull_meV_per_atom": 61, "magnetic_order": "none"}, "notes_on_the_results": {"notes": ["The holes are so heavy that they may hop rather than move in bands, which the calculation assumes.", "The bands have a gap of 5.53 eV, against a gap of 5.53 eV without spin–orbit coupling.", "Within 0.3 eV of their top, the valence bands have maxima at the zone-boundary point k = (1, 0, −0.5) (one valley). Here k is in the reciprocal axes of the conventional cell. Valleys with a barrier of under 15 meV between them count as one.", "The highest power factor is sought among the dopings of 10¹⁷ to 10²¹ per cm³ that give the coefficient the carriers' own sign, and leave the Fermi level within 0.5 eV of the gap. At 600 and 900 K it is still rising at one of those limits."]}, "run_times": {"this_property": ["r²SCAN+SOC single point with band energies, 3 runs (13 atoms, 80 k-points): from 8 s (bands at 42 k-points) to 13 s (bands at 88 k-points) on 16 vCPUs (AMD EPYC), summing to 33 s.", "BoltzTraP2, band interpolation and Boltzmann transport (13 atoms, 5 bands, 172 irreducible k-points): 5 s on 4 vCPUs (Intel Xeon).", "BoltzTraP2, band interpolation and search for valleys (13 atoms, 5 bands, 172 irreducible k-points): 3 s on 4 vCPUs (Intel Xeon).", "Together these used 9.3 vCPU-minutes."]}}